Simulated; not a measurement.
{"formula": "CaIr2Zn9", "space_group": "I4_1/amd", "property": "optical response and colour of a metal", "method": {"name": "r²SCAN", "program": "dft", "known_error": "In our tests on 21 metals, its reflectance near 633 nm missed the measured one by 4 percentage points in the median, but by 19 to 28 in copper, TiN and AuAl₂, and in an earlier test by 38 in VN."}, "notes": ["The spectrum is that of independent particles, without local fields or spin–orbit coupling. The free electrons' damping isn't calculated, but taken as 0.1 eV. The transitions between bands are smeared by 0.1 eV, and their lifetimes, which would smooth peaks and dips, are left out.", "A reflectance is a flat surface's at normal incidence, and the colour is that of its mirror reflection in daylight. They and ε are means over polarisations. The film is free-standing and has that mean ε, and the sunlight is AM1.5G. The sphere is far smaller than the wavelength, and a value for a range is a mean over photon energy.", "The lowest plasmon is taken as the first energy at which ε₁ rises through zero with an ε₂ under 2, or under 5 if that zero is sharp. The strongest peak of energy loss can lie far higher. Over 8 eV ε₁ often grazes zero, so the plasmon can be many eV wide, and another zero could have counted. Its energy hasn't been tested against measurement."], "structure": {"origin_choice": 2, "cell": {"a": 10.455, "c": 6.897}, "sites": [["Ca", "4a", 0, 0.75, 0.125], ["Ir", "8d", 0, 0, 0.5], ["Zn", "4b", 0, 0.25, 0.375], ["Zn", "32i", 0.1219, 0.0414, 0.1831]], "relaxed_in": "r²SCAN", "starting_structure": "a calculated one from the Alexandria database"}, "values": {"unscreened_plasma_energy_of_free_electrons_eV": 3.71, "least_unscreened_plasma_energy_over_polarisations_eV": 3.58, "polarisation_of_plasmon_and_onset": "none, as they are those of the mean ε", "lowest_plasmon_eV": 13.09, "interband_onset_eV": null, "reflectance_percent": {"450 nm": 59, "550 nm": 57, "633 nm": 62, "650 nm": 64}, "permittivity_at_633_nm": {"ε1": -8.3, "ε2": 17}, "interband_ε2": {"0.5 eV": 107, "0.75 eV": 69, "1 eV": 49, "1.25 eV": 30, "1.5 eV": 24, "2 eV": 17, "3 eV": 12, "5 eV": 5.1}, "plasmonic_quality_−ε1/ε2_at_633_nm": 0.47, "colour_CIELAB": {"L*": 81, "a*": 2, "b*": 0, "C*": 2}, "sunlight_absorbed_by_an_opaque_piece_percent": 33, "daylight_through_a_10_nm_film_percent": 24, "width_of_hyperbolic_range_eV": 0.0, "absorption_of_a_small_sphere_in_water_um2_per_um3": {"400 to 700 nm": 16, "700 to 1350 nm": 4.3}, "mean_interband_ε2_from_800_to_2500_nm": 51}, "ground_state": {"method": "r²SCAN", "program": "dft", "energy_above_hull_meV_per_atom": 27, "magnetic_order": "none"}, "notes_on_the_results": {"notes": ["The free electrons' plasma energy is 3.71 eV (3.6 across c and 3.9 along c). With the transitions between bands, the lowest plasmon lies at 13.09 eV, where the mean ε₁ rises through zero and ε₂, with the free electrons' part, is 1.2.", "The mean ε₂ of the transitions between bands is already over 1 at 0.3 eV, the lowest energy that is looked at, so no onset is given. A clear window, in which it stays under 1 just above the plasmon, is looked for only where the plasmon lies under 5 eV.", "At 633 nm, depending on the polarisation, it reflects 64% across c and 60% along c, a contrast of 4 points.", "The absorption of a small sphere of it in water has no strong, clear peak between 0.5 and 5 eV, but rises to 96 μm² per μm³ by 5 eV. The sphere's plasmon needs ε₁ near −3.5 and a small ε₂.", "From 1.46 eV to 1.65 eV, ε₁ is negative for one polarisation and positive for another. But to count as hyperbolic it has to be larger in size than ε₂ in both, and no such range is 0.05 eV wide. Within that stretch it comes nearest at 1.56 eV, where ε is −18 + 23i across c and 1.6 + 24i along c."]}, "run_times": {"this_property": ["r²SCAN single point with independent-particle optics (24 atoms, 180 k-points, 90-point k-mesh for the optics, 297 bands, k·p interpolation between the k-points): 88 s on 16 vCPUs (Intel Xeon)."]}}